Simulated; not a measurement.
{"formula": "Cu2ZrF8", "space_group": "I222", "property": "infrared spectrum", "method": {"name": "r²SCAN, from the harmonic vibrations at Γ and the Born charges, with those charges from Berry phases, and with the electronic permittivity in HSE06", "program": "dft", "known_error": "In our tests of r²SCAN on 200 measured infrared and Raman lines of 41 crystals, half of the frequencies were within 1.6% and nine in ten within 7%, soft ones worst, but no intensity was compared with a measurement; none of those tests was on a magnet."}, "notes": ["In our tests HSE06's electronic permittivity was 5% below the measured one in MnO, and 7 to 25% below PBEsol+U's in four oxides.", "By symmetry, the optical modes are 7A, seen in Raman spectra alone; and 7B1 + 8B2 + 8B3, seen in both Raman and infrared spectra.", "Only a few kinds of bond are examined in naming a mode's motion, so it may also stretch others.", "The lines are at their harmonic, transverse frequencies. Stability away from Γ wasn't calculated. Intensities are areas, averaged over directions and for a mole of the formula as it's written. A relative one has the largest as 100, and is null where symmetry forbids the line. Brackets give the direction of the field that is absorbed. Only the main shares of the kinetic energy are given.", "The remaining notes are on the crystal's structure and ground state.", "r²SCAN can choose the wrong magnetic order, or give one to a crystal that really has none."], "caution": "The crystal's structure or ground state is in some doubt; see the notes after the results.", "structure": {"cell": {"a": 5.18, "b": 5.412, "c": 9.886}, "sites": [["Cu", "4i", 0, 0, 0.268], ["Zr", "2b", 0.5, 0, 0], ["F", "8k", 0.1699, 0.1974, 0.6022], ["F", "8k", 0.2202, 0.1417, 0.8642]], "relaxed_in": "r²SCAN", "starting_structure": "a calculated one from the Alexandria database"}, "values": {"infrared_active_lines": 23, "strongest_line_cm-1": 457, "its_intensity_km_per_mol": 946, "total_intensity_km_per_mol": 3430, "highest_polar_longitudinal_frequency_cm-1": 620, "lines": [{"frequency_cm-1": 58, "symmetry": "A", "relative_intensity": null, "raman_active": true, "kinetic_energy": "F 66%, Cu 34%", "motion": "shifts CuF₄ groups"}, {"frequency_cm-1": 98, "symmetry": "B3 (∥ a)", "relative_intensity": 1, "raman_active": true, "kinetic_energy": "F 65%, Cu 35%", "motion": "turns CuF₄ groups"}, {"frequency_cm-1": 113, "symmetry": "B2 (∥ b)", "relative_intensity": 11, "raman_active": true, "kinetic_energy": "Cu 81%, F 18%", "motion": "bends CuF₄ groups"}, {"frequency_cm-1": 117, "symmetry": "B3 (∥ a)", "relative_intensity": 5, "raman_active": true, "kinetic_energy": "Cu 53%, F 41%"}, {"frequency_cm-1": 123, "symmetry": "B2 (∥ b)", "relative_intensity": 0, "raman_active": true, "kinetic_energy": "F 95%", "motion": "turns CuF₄ groups"}, {"frequency_cm-1": 154, "symmetry": "B1 (∥ c)", "relative_intensity": 6, "raman_active": true, "kinetic_energy": "F 84%", "motion": "bends CuF₄ groups"}, {"frequency_cm-1": 184, "symmetry": "B3 (∥ a)", "relative_intensity": 2, "raman_active": true, "kinetic_energy": "F 78%, Cu 21%"}, {"frequency_cm-1": 190, "symmetry": "B1 (∥ c)", "relative_intensity": 6, "raman_active": true, "kinetic_energy": "F 96%", "motion": "bends CuF₄ groups"}, {"frequency_cm-1": 219, "symmetry": "B2 (∥ b)", "relative_intensity": 0, "raman_active": true, "kinetic_energy": "F 50%, Cu 36%"}, {"frequency_cm-1": 247, "symmetry": "A", "relative_intensity": null, "raman_active": true, "kinetic_energy": "F 79%, Cu 21%"}, {"frequency_cm-1": 250, "symmetry": "B3 (∥ a)", "relative_intensity": 8, "raman_active": true, "kinetic_energy": "Zr 47%, F 40%"}, {"frequency_cm-1": 250, "symmetry": "A", "relative_intensity": null, "raman_active": true, "kinetic_energy": "F 86%", "motion": "bends CuF₄ groups"}, {"frequency_cm-1": 256, "symmetry": "B1 (∥ c)", "relative_intensity": 24, "raman_active": true, "kinetic_energy": "F 51%, Zr 47%"}, {"frequency_cm-1": 264, "symmetry": "B2 (∥ b)", "relative_intensity": 7, "raman_active": true, "kinetic_energy": "F 73%, Zr 24%"}, {"frequency_cm-1": 310, "symmetry": "B1 (∥ c)", "relative_intensity": 0, "raman_active": true, "kinetic_energy": "F 99%", "motion": "bends CuF₄ groups"}, {"frequency_cm-1": 315, "symmetry": "A", "relative_intensity": null, "raman_active": true, "kinetic_energy": "F 91%", "motion": "bends CuF₄ groups"}, {"frequency_cm-1": 322, "symmetry": "B3 (∥ a)", "relative_intensity": 5, "raman_active": true, "kinetic_energy": "F 83%, Cu 17%"}, {"frequency_cm-1": 327, "symmetry": "B2 (∥ b)", "relative_intensity": 27, "raman_active": true, "kinetic_energy": "F 75%, Cu 16%", "motion": "stretches Zr–F"}, {"frequency_cm-1": 353, "symmetry": "A", "relative_intensity": null, "raman_active": true, "kinetic_energy": "F 100%", "motion": "bends CuF₄ groups"}, {"frequency_cm-1": 367, "symmetry": "B2 (∥ b)", "relative_intensity": 18, "raman_active": true, "kinetic_energy": "F 74%, Zr 23%"}, {"frequency_cm-1": 370, "symmetry": "B3 (∥ a)", "relative_intensity": 39, "raman_active": true, "kinetic_energy": "F 78%, Zr 21%", "motion": "stretches Zr–F"}, {"frequency_cm-1": 373, "symmetry": "B1 (∥ c)", "relative_intensity": 9, "raman_active": true, "kinetic_energy": "F 55%, Zr 24%, Cu 21%", "motion": "stretches Zr–F"}, {"frequency_cm-1": 422, "symmetry": "B2 (∥ b)", "relative_intensity": 28, "raman_active": true, "kinetic_energy": "F 96%", "motion": "stretches Cu–F antisymmetrically"}, {"frequency_cm-1": 426, "symmetry": "B3 (∥ a)", "relative_intensity": 4, "raman_active": true, "kinetic_energy": "F 95%", "motion": "stretches Cu–F antisymmetrically"}, {"frequency_cm-1": 457, "symmetry": "B1 (∥ c)", "relative_intensity": 100, "raman_active": true, "kinetic_energy": "F 74%, Cu 26%", "motion": "stretches Cu–F antisymmetrically"}, {"frequency_cm-1": 474, "symmetry": "A", "relative_intensity": null, "raman_active": true, "kinetic_energy": "F 79%, Cu 21%", "motion": "stretches Cu–F antisymmetrically"}, {"frequency_cm-1": 483, "symmetry": "B3 (∥ a)", "relative_intensity": 37, "raman_active": true, "kinetic_energy": "F 78%, Cu 22%", "motion": "stretches Cu–F antisymmetrically"}, {"frequency_cm-1": 490, "symmetry": "B2 (∥ b)", "relative_intensity": 22, "raman_active": true, "kinetic_energy": "F 78%, Cu 22%", "motion": "stretches Cu–F antisymmetrically"}, {"frequency_cm-1": 545, "symmetry": "B1 (∥ c)", "relative_intensity": 1, "raman_active": true, "kinetic_energy": "F 100%", "motion": "stretches Cu–F symmetrically"}, {"frequency_cm-1": 586, "symmetry": "A", "relative_intensity": null, "raman_active": true, "kinetic_energy": "F 100%", "motion": "stretches Cu–F symmetrically"}]}, "ground_state": {"method": "r²SCAN", "program": "dft", "energy_above_hull_meV_per_atom": 38, "magnetic_order": "antiferromagnetic"}, "notes_on_the_results": {"notes": ["The Born charges, as means over directions and each element's atoms, are 2.16 for Cu, 4.99 for Zr and −1.16 for F. A line's dipole needn't follow from the mean Born charges, since their principal values run from −2.11 to −0.59 for F.", "The remaining notes are on the crystal's structure and ground state.", "Without a U, the gap in r²SCAN of a compound with moments on an open d shell can be several times too narrow."]}, "run_times": {"this_property": ["r²SCAN finite-difference Γ-point phonons with their ground state (22 atoms, 72 k-points, spin-polarised): 20 min on 16 vCPUs (Intel Xeon).", "r²SCAN single point with Berry-phase polarisation, 18 runs (22 atoms, 108 k-points, spin-polarised): 19 to 76 s each on 16 vCPUs, summing to 14 min.", "HSE06 single point (22 atoms, 18 k-points, spin-polarised): 98 s on 16 vCPUs (Intel Xeon).", "HSE06 DFPT permittivity and Born charges with their ground state (22 atoms, 18 k-points, further k-points of its own for the field's response, spin-polarised): 5.9 min on 32 vCPUs (Intel Xeon).", "Together these used 13 vCPU-hours."]}}